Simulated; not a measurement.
{"formula": "AgC12N2H8Cl", "space_group": "C2", "property": "refractive index and optical absorption", "method": {"name": "r²SCAN+rVV10 by independent particles, moved to HSE06's gap, without excitons, local fields, phonons or spin–orbit coupling", "program": "dft", "known_error": "In our tests on 54 crystals with direct gaps over 1.2 eV, it missed the refractive index measured below the gap by 3% on average, while Abbe numbers were about a quarter too high, and absorption near the edge was often only half the measured."}, "notes": ["Local fields would lower the index and the absorption most for light polarised perpendicular to its chains.", "The onsets share the error of HSE06's gap. In our tests on 80 compounds of Cu or Ag, HSE06 missed the measured gap by 0.35 eV on average, and was usually too narrow.", "The remaining notes are on the crystal's structure and ground state.", "r²SCAN+rVV10 puts Cu's and Ag's filled d levels too high, so such a compound's gap is typically 0.6 to 1.1 eV too narrow, and can close."], "values": {"refractive_index_at_long_wavelengths": 1.96, "electronic_permittivity": 3.83, "refractive_index_at_589_nm": 2.05, "refractive_index_at_589_nm_by_polarisation": {"at 44° from c": 1.64, "along b": 2.1, "at 25° from a": 2.34}, "birefringence_at_long_wavelengths": 0.583, "birefringence_at_589_nm": 0.696, "abbe_number": null, "onset_of_direct_absorption_at_1_per_μm_eV": 2.69, "onset_above_band_gap_eV": 0.11, "onset_of_direct_absorption_at_10_per_μm_eV": 4.17, "direct_absorption_at_589_nm_per_μm": 0, "efficiency_of_an_ideal_solar_cell_0.5_μm_thick_by_direct_absorption_percent": 7.5}, "structure": {"cell": {"a": 12.136, "b": 10.078, "c": 4.309, "beta": 108.64}, "sites": [["Ag", "2a", 0, 0.0021, 0], ["C", "4c", 0.0444, 0.4481, 0.9359], ["C", "4c", 0.0478, 0.6923, 0.9346], ["C", "4c", 0.093, 0.5696, 0.8697], ["C", "4c", 0.1775, 0.8098, 0.7527], ["C", "4c", 0.1861, 0.5736, 0.7424], ["C", "4c", 0.2284, 0.6941, 0.6807], ["N", "4c", 0.0918, 0.8095, 0.8802], ["H", "4c", 0.0784, 0.355, 0.8783], ["H", "4c", 0.2078, 0.9071, 0.7074], ["H", "4c", 0.1999, 0.1998, 0.4181], ["H", "4c", 0.2235, 0.4812, 0.6939], ["Cl", "2b", 0, 0.1342, 0.5]], "relaxed_in": "r²SCAN+rVV10", "starting_structure": "a measured one from the Crystallography Open Database"}, "ground_state": {"method": "r²SCAN+rVV10", "program": "dft", "energy_above_hull_meV_per_atom": 221, "magnetic_order": "none"}, "notes_on_the_results": {"notes": ["Every transition is moved up by 1.03 eV, which makes the least direct gap 2.64 eV, as in HSE06. The band gap in HSE06 is 2.59 eV, and without phonons nothing is absorbed between the two.", "The transition across r²SCAN+rVV10's least direct gap, at Γ, is weak: its Kane energy 2|p|²/m is 0.03 eV, as a mean over polarisations. The first transition at that point whose mean Kane energy is 1 eV or more lies 1.61 eV higher.", "Some polarisation reaches 1 per μm at 2.66 eV, and at 3.64 eV all of them do, a spread of 0.98 eV. The first polarisation lies at 16° from a and the last at 47° from c, 78° apart. In between, the strongest absorption falls back to 1.8 per μm, at 2.84 eV.", "Up to 10 eV, the mean ε₂, smoothed, has 5 peaks, of which the lowest in energy and the most prominent are 0.34 at 3.0 eV, 6.1 at 4.5 eV, 5.5 at 4.9 eV and 2.5 at 8.2 eV.", "The mean index rises by 0.0948 from 656 to 486 nm, for an Abbe number of 11.1, which doesn't count, since the crystal absorbs at or near those wavelengths.", "Sunlight (AM1.5G) offers 5.2 mA/cm² above the band gap of 2.59 eV, of which a film 500 nm thick on a mirror, with no reflection at its front, absorbs 3.6 by direct transitions. With only the radiative loss of a perfect absorber with that gap, a film's efficiency would be 7.5%.", "The remaining notes are on the crystal's structure and ground state.", "Its volume ends 6% smaller than in the measured structure from which it began. The calculation leaves out thermal and zero-point expansion."]}, "run_times": {"this_property": ["HSE06 single point with band energies (24 atoms, 36 k-points, bands at 5 k-points): 34 s on 16 vCPUs (AMD EPYC).", "r²SCAN+rVV10 single point with independent-particle optics, 2 runs (24 atoms, 81 k-points): 13 s (1 k-point for the optics, 32 empty bands) and 2.2 min (60 empty bands) on 16 vCPUs (AMD EPYC).", "Together these used 49 vCPU-minutes."]}}